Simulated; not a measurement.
{"step": "CH3OH* → CH3O* + H*", "covered_by": "acac*, 5 in the cell, or 3.1 a nm²", "abbreviations": {"acac": "acetylacetonate, C5H7O2"}, "face": "Ir(111)", "about": "Part of a network of reactions for the thermal atomic layer deposition of Ir on itself. The slab was cut from the crystal at rev-vdW-DF2's lattice (a = 3.859 Å), and is 11.1 Å thick, with its lowest 67% of atoms held. In rev-vdW-DF2's tests of this slab with Cl, CO and an adatom, a finer k-mesh than the energies' moved an energy of adsorption by up to 0.02 eV (1.0%), a wider cell (where the site was the same) by 0.05 eV (2.3%), and more held layers by 0.06 eV (2.9%), where the percentages are of those energies' mean size.", "method": "Plane-wave PAW DFT in our DFT code. rev-vdW-DF2 made the structures and vibrations, from starts that learned potentials proposed, and r²SCAN+rVV10, optB88-vdW and RPBE are single points on those structures. optB88-vdW is close kin to rev-vdW-DF2, so their agreement shows little. RPBE has no dispersion, so it binds large fragments too weakly, to the slab and to each other. A star marks what is adsorbed. Energies are electronic, with no zero-point energy unless they say so. PET-MAD ran with D3 dispersion. The slab is Ir150, with its lowest 100 atoms held, in a cell of 1.61 nm² by 30 Å, with a dipole correction. Its k-mesh is 2×2 shifted for structures and 3×3 shifted for energies, which are extrapolated from a Gaussian smearing of 0.2 eV. Each energy had a search for lower electronic states. rev-vdW-DF2's also tested for a magnet, and the other methods have spin only where it found one. In a bond or a structure the slab's atoms are marked (s) and the layer's (l), and z is from the slab's highest atom under the layer alone. Atoms count as bonded within 1.22 times the sum of their covalent radii plus 0.1 Å, and hollows of different stacking aren't told apart. Wavenumbers are with the slab held still, so by the reduced mass the stretch of a bond to one of its atoms is too low, by up to about half where that atom is much the lighter. The layer is held still too, so the stretch of a heavy atom's bond to one of its light atoms can be several times too low. The layer's copies are spectators, and whatever the equation names is added to them. Every structure has that same count, which stay whole on the slab but are arranged anew, and its energy is taken against the layer alone, as its own search arranged it, which needn't be the lowest way. What is added can squeeze the spectators into the rest of a small cell, which can cost more than on a wide face at this coverage. Only a metal atom that is added, bare or in a complex, may bond to spectators, and not if one of its ligands is their like. Any other bond to one counts as another species, and so as another step. Whether such a layer would form, or last at a process's temperature, isn't tested here. Each reactant and product is at its lowest found, in a cell of its own with the whole layer.", "the_layer_alone_in_rev-vdW-DF2": {"copies_by_their_bonds": {"C to 1 Ir; O to 1 Ir (×2)": 3, "C to 1 Ir (×2); O to 1 Ir (×2)": 2}}, "search": "The learned potential PET-MAD began 18 scans and 40 guesses with the bonds half made, tried tops in 80 further arrangements of the spectators, and refined the lowest. DFT tried 2 of its lowest paths, and a lower one may exist. Moves between sites, of the spectators too, are taken to be faster than the step.", "known_errors": ["Against 15 barriers of small molecules on Ru, Rh, Ir and NiAl, derived from measurements (three are those of functionals that match molecular beams, one of them RPBE), the mean absolute error was 0.41 eV (46% of the mean size) in rev-vdW-DF2, 0.50 (55%) in r²SCAN+rVV10, 0.35 (39%) in optB88-vdW and 0.16 (18%) in RPBE. On average rev-vdW-DF2 put the 7 from the gas 0.56 eV (77%) too low, the 5 splittings on the surface 0.29 eV (31%) too low and the 3 recombinations 0.28 eV (22%) too high. In rev-vdW-DF2, 29 differences between them of over 0.2 eV (0.87 on average) were 58% off, and 86% had the right sign. So rev-vdW-DF2 missed our pass mark (0.2 eV and 25%, with differences under 50% off and 85% right in sign). RPBE met it. Trends between faces are barely tested. No measured case had a halogen, a precursor or a large ligand, or was on Mo or a silicide.", "That check is of clean faces. Among spectators only two values were checked, water's binding among O on Ru and CO's barrier to burning among O on Rh (with 0.44 of a layer, against the measured 0.5), and the mean absolute error was 0.18 eV (20% of the mean size) in rev-vdW-DF2, 0.33 (37%) in r²SCAN+rVV10, 0.18 (21%) in optB88-vdW and 0.27 (30%) in RPBE. These are too few for a pass.", "A lower arrangement may exist. A fragment that is no step's reactant has seldom had such a start.", "Of 161 random states and tops on covered faces, a search twice as long from another seed found one lower by over 0.1 eV for 29 (18%), by 1.12 eV at most, and only a higher one for 25. It found one for 1 of the 2 that had none.", "In 14 random cases with no spin in the narrower cells, VASP's r²SCAN+rVV10 gave the saddles' heights over their two ends within 0.008 eV of this program's on average (1.0% of their mean size), and 0.04 eV at worst."], "outcome": "The top is a saddle that was converged on DFT's forces, with a negative curvature along its mode. DFT relaxations from its two sides gave the structures before and after it. Those could stop at 0.05 eV/Å, so either may be a shelf and no true minimum.", "top_above_the_reactants_eV": {"covered": {"rev-vdW-DF2": 0.9, "r²SCAN+rVV10": 0.84, "optB88-vdW": 0.98, "RPBE": 1.41, "range": "0.57 eV, 55% of their mean size (0.14 eV without RPBE)"}, "clean": {"rev-vdW-DF2": 0.7, "r²SCAN+rVV10": 0.77, "optB88-vdW": 0.73, "RPBE": 0.81}}, "top_above_the_free_molecule_eV": {"covered": {"rev-vdW-DF2": 0.47, "r²SCAN+rVV10": 0.32, "optB88-vdW": 0.47, "RPBE": 1.48, "range": "1.16 eV, 169% of their mean size (0.15 eV without RPBE)", "signs": "agree"}, "clean": {"rev-vdW-DF2": 0.0, "r²SCAN+rVV10": -0.13, "optB88-vdW": 0.01, "RPBE": 0.77}}, "top_above_the_products_eV": {"covered": {"rev-vdW-DF2": 0.6, "r²SCAN+rVV10": 0.69, "optB88-vdW": 0.57, "RPBE": 0.28, "range": "0.41 eV, 77% of their mean size (0.12 eV without RPBE)"}, "clean": {"rev-vdW-DF2": 0.55, "r²SCAN+rVV10": 0.67, "optB88-vdW": 0.56, "RPBE": 0.44}}, "reaction_energy_eV": {"covered": {"rev-vdW-DF2": 0.3, "r²SCAN+rVV10": 0.15, "optB88-vdW": 0.41, "RPBE": 1.13, "range": "0.98 eV, 197% of their mean size (0.26 eV without RPBE)", "signs": "agree"}, "clean": {"rev-vdW-DF2": 0.16, "r²SCAN+rVV10": 0.09, "optB88-vdW": 0.17, "RPBE": 0.36}}, "rise_of_the_top_from_the_clean_face_eV": {"rev-vdW-DF2": 0.47, "r²SCAN+rVV10": 0.45, "optB88-vdW": 0.46, "RPBE": 0.72, "range": "0.27 eV, 51% of their mean size (0.02 eV without RPBE)", "signs": "agree"}, "rates": {"about": "By transition-state theory, at kT/h over the highest in free energy of the top and the two sides, with no tunnelling, diffusion or count of equivalent paths. Where two fragments meet, a constant is per site, and is to be multiplied by both coverages. The adsorbate's atoms vibrate harmonically on a rigid slab, with imaginary modes and those under 50 cm⁻¹ raised to that, which understates the entropy of what is loosely bound. They leave out the layer's own vibrations and the entropy of its arrangements.", "°C": [200, 300, 400], "forward": {"rev-vdW-DF2_zero_point_change_to_the_top_eV": -0.2, "rev-vdW-DF2_prefactor_over_the_top_at_300_°C_per_s": "2.5e+11", "log10_rate_constant_per_s": {"rev-vdW-DF2": [3.9, 5.2, 6.1], "r²SCAN+rVV10": [4.6, 5.8, 6.6], "optB88-vdW": [3.0, 4.5, 5.5], "RPBE": [-1.5, 0.7, 2.3], "range": [6.1, 5.1, 4.3], "range_without_RPBE": [1.6, 1.3, 1.1]}}, "backward": {"rev-vdW-DF2_zero_point_change_to_the_top_eV": -0.07, "rev-vdW-DF2_prefactor_over_the_top_at_300_°C_per_s": "1.8e+13", "log10_rate_constant_per_s": {"rev-vdW-DF2": [7.5, 8.6, 9.3], "r²SCAN+rVV10": [6.6, 7.8, 8.7], "optB88-vdW": [7.8, 8.8, 9.5], "RPBE": [11.0, 11.4, 11.8], "range": [4.4, 3.6, 3.1], "range_without_RPBE": [1.2, 1.0, 0.8]}}, "from_the_gas": {"about": "Of an ideal gas that is trapped at every collision, and then either leaves or takes this step, on 15 sites a nm². It assumes a free way to where the path begins, which may be a ready hole in the layer, so the real chance may be orders of magnitude lower.", "collisions_per_site_and_s_at_10_Pa": [14000.0, 13000.0, 12000.0], "log10_chance_per_collision_if_the_way_in_is_free": {"rev-vdW-DF2": [-7.8, -7.1, -6.6], "r²SCAN+rVV10": [-6.3, -5.8, -5.5], "optB88-vdW": [-7.8, -7.1, -6.6], "RPBE": [-18.7, -16.1, -14.2], "range": [12.4, 10.3, 8.7], "range_without_RPBE": [1.5, 1.3, 1.1]}}}, "in_rev-vdW-DF2": {"apart": {"CH3OH*": "it lies clear of the slab", "CH3O*": "O to 1 Ir", "H*": "H to 1 Ir"}, "along_the_path": {"before": {"eV_against_the_top_on_the_structures_mesh": -0.63, "parting_O5–H6_Å": 1.0, "bonded": "no bond to the slab"}, "top": {"eV_against_the_top_on_the_structures_mesh": 0.0, "parting_O5–H6_Å": 1.35, "bonded": "O to 1 Ir; H to 1 Ir"}, "after": {"eV_against_the_top_on_the_structures_mesh": -0.52, "parting_O5–H6_Å": 2.59, "bonded": "O to 1 Ir; H to 1 Ir"}}, "at_the_top": {"bonds_to_the_slab_Å": {"O5–Ir(s)": [2.22], "H6–Ir(s)": [1.81]}, "own_bonds_Å": {"C1–H2": 1.1, "C1–H3": 1.11, "C1–H4": 1.11, "C1–O5": 1.42}, "bader_charge_e": -0.26, "bader_charges_e": {"C1": 0.48, "H2": 0.0, "H3": 0.01, "H4": -0.03, "O5": -0.98, "H6": 0.25}, "work_function_eV": {"the_layer_alone": 3.24, "with_it": 3.02}, "wavenumbers_cm-1": "1085i 119 143 211 237 291 318 830 995 1057 1121 1136 1383 1403 1408 2789 2878 2950", "to_the_nearest_spectators_Å": ["O5–H(l) 2.04", "H2–H(l) 2.26", "H2–H(l) 2.30"], "structure_Å": "C1 0.00 0.00 2.79; H2 1.06 -0.31 2.73; H3 -0.61 -0.83 2.37; H4 -0.28 0.17 3.85; O5 -0.20 1.19 2.05; H6 -1.38 1.14 1.40; Ir(s) 0.33 1.11 -0.11; Ir(s) -2.38 1.08 -0.11; H(l) 1.28 2.56 2.31; H(l) 3.30 -0.14 2.86; H(l) 1.94 -1.95 4.07"}}, "notes": ["CH3OH* is bound differently on the clean face (O to 1 Ir), so the two faces' values are of unlike states.", "Some of the clean face's values are from a cell of another width."], "run_times": ["a search for a fragment's layers with the learned potential PET-MAD (276 atoms): 7,503 s on 16 vCPUs (AMD EPYC).", "anneals by molecular dynamics, and relaxations with a learned potential, and not DFT (220 atoms): 168 s on one shared H100.", "relaxations with a learned potential, and not DFT (220 atoms): 5 s on one shared H100.", "rev-vdW-DF2 relaxation of a slab in our DFT code, 5 runs (220 atoms): 433 to 1,259 s each on 16 vCPUs (AMD EPYC).", "a run of our DFT code that needed more memory (220 atoms): 724 s on 32 vCPUs (AMD EPYC).", "rev-vdW-DF2 single point on a slab in our DFT code, with a search for lower electronic states (220 atoms): 925 s on 60 vCPUs (Intel Xeon).", "a search for a fragment's poses with the learned potential PET-MAD (156 atoms): 362 s on 16 vCPUs (AMD EPYC).", "a search for a step's saddles with the learned potential PET-MAD, 2 runs (156 to 226 atoms): 1,888 to 5,689 s each on 16 vCPUs (Intel Xeon).", "a search for a fragment's poses among spectators with the learned potential PET-MAD (226 atoms): 2,081 s on 16 vCPUs (Intel Xeon).", "rev-vdW-DF2 search for a saddle and its ends in our DFT code, with the learned potential PET-MAD choosing the steps (226 atoms): 3,963 s on 16 vCPUs (AMD EPYC).", "rev-vdW-DF2 single point on a slab in our DFT code, with a search for lower electronic states, 2 runs (220 to 226 atoms): 1,564 to 3,268 s each on 32 vCPUs (Intel Xeon).", "r²SCAN+rVV10 single point on a slab in our DFT code, with a search for lower electronic states, 2 runs (220 to 226 atoms): 532 to 610 s each on 32 vCPUs (AMD EPYC).", "optB88-vdW single point on a slab in our DFT code, with a search for lower electronic states, 2 runs (220 to 226 atoms): 193 to 252 s each on 32 vCPUs (Intel Xeon).", "RPBE single point on a slab in our DFT code, with a search for lower electronic states, 2 runs (220 to 226 atoms): 128 to 157 s each on 32 vCPUs (AMD EPYC).", "rev-vdW-DF2 single point on a slab in our DFT code, with a search for lower electronic states (220 atoms): 176 s on 16 vCPUs (AMD EPYC).", "rev-vdW-DF2 force constants of an adsorbate by finite differences in our DFT code (226 atoms): 4,136 s on 16 vCPUs (Intel Xeon)."]}